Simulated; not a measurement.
{"formula": "Y6Ag3Al", "space_group": "P2_1/m", "property": "plasma frequency and Fermi velocity", "method": {"name": "r²SCAN", "program": "The DFT code and BoltzTraP2 26.3.1", "known_error": "In our tests on 28 metals, its plasma frequencies missed the measured ones by 13% in the median and were mostly too high, most of all in the magnets Fe and FeSn, at 1.7 and 2.6 times the measured."}, "notes": ["BoltzTraP2 interpolated the bands from 2188 irreducible k-points. The sums over the Fermi surface are at 300 K, without spin–orbit coupling. The plasma frequency is Drude's, unscreened. All electrons are taken to have one mean free path λ, which isn't calculated. Correlations that make electrons heavier are left out."], "values": {"plasma_frequency_eV": 1.59, "rms_fermi_velocity_1e5_m_per_s": 1.94, "resistivity_times_mean_free_path_1e-16_ohm_m2": 40.3, "lowest_plasma_frequency_eV": 1.44, "highest_plasma_frequency_eV": 1.67, "resistivity_times_mean_free_path_along_best_axis_1e-16_ohm_m2": 36.8, "resistivity_times_mean_free_path_along_worst_axis_1e-16_ohm_m2": 48.0}, "structure": {"cell": {"a": 9.11, "b": 5.02, "c": 11.703, "beta": 103.51}, "sites": [["Y", "2e", 0.0168, 0.25, 0.1138], ["Y", "2e", 0.1435, 0.25, 0.7085], ["Y", "2e", 0.3631, 0.25, 0.3532], ["Y", "2e", 0.6151, 0.25, 0.1672], ["Y", "2e", 0.6468, 0.25, 0.8923], ["Y", "2e", 0.7632, 0.25, 0.4828], ["Ag", "2e", 0.0394, 0.25, 0.3781], ["Ag", "2e", 0.2776, 0.25, 0.9685], ["Ag", "2e", 0.8405, 0.25, 0.7368], ["Al", "2e", 0.4469, 0.25, 0.6364]], "relaxed_in": "r²SCAN", "starting_structure": "a calculated one from the Alexandria database"}, "ground_state": {"method": "r²SCAN", "program": "dft", "energy_above_hull_meV_per_atom": 54, "magnetic_order": "none"}, "notes_on_the_results": {"notes": ["The plasma frequency is 1.67 eV along b, 1.65 at 4° from [10−1] and 1.44 at 11° from [101], with a root mean square of 1.59. On their own k-mesh, these sums have 0.67 states per eV and atom at the Fermi level.", "The resistivity times λ is 36.8 × 10⁻¹⁶ Ω m² at 10° from [10−1], 37.9 along b and 48.0 at 22° from the normal to the bc plane, with a harmonic mean of 40.3."]}, "run_times": {"this_property": ["r²SCAN single point with band energies, 10 runs (20 atoms, 96 k-points): from 27 s (bands at 124 k-points) to 2.6 min (bands at 1,094 k-points) on 16 vCPUs, summing to 11 min.", "BoltzTraP2, band interpolation and Boltzmann transport, 5 runs (20 atoms): from 2 s (11 bands, 294 irreducible k-points) to 24 s (11 bands, 2,188 irreducible k-points) on 4 vCPUs, summing to 38 s.", "Together these used 2.9 vCPU-hours."]}}